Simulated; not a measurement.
{"formula": "Ag2BeSiS4", "space_group": "I-4", "property": "point defect", "of": {"defect": "Ag vacancy", "site": ["Ag", "2c", 0, 0.5, 0.25]}, "method": {"name": "DD-RSH-CAM supercell at one k-point, with the atoms held where r²SCAN left them after a search in PBEsol, and corrected for its size", "program": "VASP 6.6.1, with our DFT code for the band gap and the permittivities, and pydefect 0.10.1 for the correction", "known_error": "This sort of defect wasn't checked systematically, but donors' levels deeper than 0.1 eV were 0.4 eV from measured ones on average, and anion vacancies' 0.2 eV."}, "notes": ["Only the nearest neighbours are listed, so longer bonds may be left out.", "The remaining notes are on the crystal's structure and ground state.", "r²SCAN puts Cu's and Ag's filled d levels too high, so such a compound's gap is typically 0.6 to 1.1 eV too narrow, and can close."], "caution": "Some of these results are doubtful; see the notes after them.", "values": {"host_band_gap_eV": 3.93, "stable_charges": [1, -1], "further_charges_may_be_stable": true, "transition_levels": [{"charges": "+1/-1", "above_valence_band_eV": 0.42, "below_conduction_band_eV": 3.51}]}, "structure": {"cell": {"a": 5.63, "c": 9.646}, "sites": [["Ag", "2a", 0, 0, 0], ["Ag", "2c", 0, 0.5, 0.25], ["Be", "2b", 0, 0, 0.5], ["Si", "2d", 0, 0.5, 0.75], ["S", "8g", 0.1858, 0.25, 0.6232]], "relaxed_in": "r²SCAN", "starting_structure": "a calculated one from the Alexandria database"}, "ground_state": {"method": "r²SCAN", "program": "our DFT code", "energy_above_hull_meV_per_atom": 0, "magnetic_order": "none"}, "notes_on_the_results": {"notes": ["Charges from +3 to −1 were calculated, in a supercell of 48 atoms whose images lie 10.1 Å apart. There, at one mean-value k-point, away from Γ, VASP relaxed 15 defect structures with PBEsol, and then, with r²SCAN, the best at each charge that the defect held. A relaxation stops, often at its first step in the second functional, once it is predicted to gain under 4 meV more in the first or 8 meV in the second, and that gain is counted. One that runs out of steps may have up to 50 meV left. The size correction (after Kumagai and Oba) uses a static permittivity of 8.1 to 8.6 by axis. Of two sites it is on the one that is lowest at a charge of −1, by 0.09 eV in PBEsol. Its other charges were started only there, and on another site its levels may differ.", "VASP then ran DD-RSH-CAM on five of the defect's structures and on the perfect cell, with the atoms held. Those are the states that were stable in r²SCAN or might become so, and the hybrid hasn't tested any other charge. The valence-band top is the perfect cell's highest level, moved by r²SCAN's step from its k-point to the true top, and the gap of 3.9 eV is DD-RSH-CAM's by our DFT code. DD-RSH-CAM's share of exact exchange falls from 100% at short range to 17% at long range, which is the inverse of the crystal's electronic permittivity, and is half way between at 0.4 Å.", "A charge of +2 isn't counted, since its last carriers are probably the band's own, which only so small a cell holds near the defect.", "As the Fermi level rises through the gap, the defect's charge seems to go from +2 to +1, then −1. (+2/+1) isn't settled, and came out 0.00 eV above the valence-band top and 3.93 eV below the conduction-band bottom. (+1/−1) lies 0.42 eV above the valence-band top and 3.51 eV below the conduction-band bottom. It takes more than one electron at once (negative U), and there the charge 0 lies 0.23 eV higher by a hydrogen-like estimate.", "Counting from the valence-band top, the study from r²SCAN's energies, in HSE06's gap of 3.4 eV, has (0/−1) shallow, about 0.19 eV from the valence-band top by a hydrogen-like model.", "At a charge of −1, its 4 nearest S (at first 2.57 Å away) move about 0.1 Å inwards. At a charge of +1, one S atom nearby moves 1.3 Å, and then has 1 S at 2.11 Å and 1 Si at 2.29 Å, while one other S atom moves 0.7 Å. At a charge of +2, with one unpaired electron and 58% of the atoms' spin on one Ag and two S, one S atom nearby moves 1.3 Å, and then has 1 S at 2.11 Å and 1 Si at 2.28 Å, while one other S atom moves 0.7 Å.", "In DD-RSH-CAM some of the charge is in a band at a charge of 0, so that state is left out.", "That near the valence-band top, and at so high a charge, (+2/+1) may not lie in the gap at all, given the error of the correction for the cell's size.", "These further numbers aren't settled. A state at a charge of 0 isn't counted, since some of the charge is in a band. If it is counted, then by DD-RSH-CAM's own states, at +3, +2, +1, 0 and −1, (+1/0) lies 0.41 eV above the valence-band top, and (0/−1) lies 0.43 eV above the valence-band top. The energy of so spread a hole depends on the cell. At its one k-point, the perfect crystal's highest filled level lies 0.08 eV below the valence-band top, and the hole gains up to 0.32 eV by exchange with itself.", "A charge of 0 came out stable in r²SCAN, and here its energy is only an estimate, so the level that skips it may be false."]}, "run_times": {"this_property": ["Our DFT code, r²SCAN DFPT permittivity and Born charges with their ground state (8 atoms, 5×5×5 k-mesh, further k-points of its own for the field's response): 11 s on 16 vCPUs (AMD EPYC).", "Our DFT code, RPA@r²SCAN dielectric matrix at one q-point with its ground state (8 atoms, 4 k-points, 638 empty bands, 150 eV screening cutoff): 9 s on 16 vCPUs (AMD EPYC).", "Our DFT code, DD-RSH-CAM single point (8 atoms, 4×4×4 k-mesh): 23 s on 16 vCPUs (AMD EPYC).", "Our DFT code, DD-RSH-CAM's screened stand-in single point with band energies (8 atoms, 4×4×4 k-mesh, bands at 1 k-point): 35 s on 16 vCPUs (AMD EPYC).", "Our DFT code, r²SCAN single point (8 atoms, 4×4×4 k-mesh): 11 s on 4 vCPUs (AMD EPYC 7R43).", "Our DFT code, HSE06 single point with band energies (8 atoms, 4×4×4 k-mesh, bands at 1 k-point): 13 s on 16 vCPUs (AMD EPYC).", "Our DFT code, r²SCAN single point with band energies (8 atoms, 5×5×5 k-mesh, bands at 4 k-points): 7 s on 4 vCPUs (Intel Xeon 6975P-C).", "Our DFT code, r²SCAN DFPT Γ-point phonons, permittivity and Born charges with their ground state (8 atoms, 5×5×5 k-mesh, further k-points of its own for the field's response): 87 s on 4 vCPUs (Intel Xeon Platinum 8488C).", "pydefect, finite-size charge corrections, 20 runs: 2 s each on 4 vCPUs, summing to 40 s.", "Its runs, timed or not, include those on the perfect crystal, and the semilocal search for the defect's structures."]}}